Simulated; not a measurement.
{"series": "A molecule breaks one of a surface atom's bonds (the etchant: HBr; the proton's relay: none; the surface: Si₀.₅Ge₀.₅(100), with OH on each dimer's Si and H on its Ge, on alternate sides of the row; the site: 4; the atom's end groups: (OH); the atom's bonds to the solid: 3; the kind of bond: one to the solid)", "what_changes": "the bond", "about": "These values are gathered from the members' own records, and the series may have further members that aren't given here. A pair of members is compared in the methods that have both. The methods disagree on it if two put it in opposite orders, each by more than any stated margin, and it's otherwise too close to tell if one is within that margin. Signs are counted likewise. A percentage is null where the mean size is within the margin. Agreement between methods doesn't show that they're right.", "quantities": [{"quantity": "the adsorption energy, in eV", "methods_and_checks": [{"for": ["to *Ge (a back bond)"], "about": "Plane-wave PAW DFT on slabs in VASP 6.6.1, with no zero-point terms. A learned potential proposed the structures, r²SCAN+rVV10 converged them, and any other method is a single point on those. Where 17 saddles from the same search were set against experiments, mostly for small molecules on silicon and metals, r²SCAN+rVV10's energy from the gas was off by 0.38 eV on average (70% of their mean size), and too low in 16. Against seven measured activation energies of eliminations from silanes, halodisilanes and germanes in the gas, r²SCAN+rVV10 with zero-point terms was off by 0.18 eV on average (8%), and missed our mark on the changes between like reactions (0.28 eV off, or about 100% of their mean size). On those molecules ωB97M-V (7%) and CCSD(T) (5%) met our marks. The highest step of one atom's removal didn't predict the measured activation energies of eight whole etches of Si and SiO₂, and missed our mark. Three of those, all by halogens or their atoms, had a stage for which no path to a stable product was found, and the other five were off by 0.8 eV on average (about 80%). These checks, and any counts of repeated searches, are from calculations in our DFT code, another code. The quickest 26 of 28 steps that were searched afresh in both codes had the same sort of outcome, though in one a search found only a part of the path. Their r²SCAN+rVV10 barriers and other energies differed by a mean 0.018 eV (under 2%), and by at most 0.05 eV but for two reaction energies (0.13 and 0.28 eV), whose searches probably found different products. The other 2 weren't compared. RPBE has no dispersion term, so can put a state that dispersion binds, as it does a large adsorbed molecule, far too high. The methods' agreement is therefore also counted without it. A value “on a cluster” is a hybrid's on the slab, corrected to the named method on a cluster that is cut from it, and so isn't independent of that hybrid's."}, {"for": ["to *GeH (a dimer bond)"], "about": "Plane-wave PAW DFT on slabs in VASP 6.6.1, with no zero-point terms. A learned potential proposed the structures, r²SCAN+rVV10 converged them, and any other method is a single point on those. Where 17 saddles from the same search were set against experiments, mostly for small molecules on silicon and metals, r²SCAN+rVV10's energy from the gas was off by 0.38 eV on average (70% of their mean size), and too low in 16. Against seven measured activation energies of eliminations from silanes, halodisilanes and germanes in the gas, r²SCAN+rVV10 with zero-point terms was off by 0.18 eV on average (8%), and missed our mark on the changes between like reactions (0.28 eV off, or about 100% of their mean size). On those molecules ωB97M-V (7%) and CCSD(T) (5%) met our marks. The highest step of one atom's removal didn't predict the measured activation energies of eight whole etches of Si and SiO₂, and missed our mark. Three of those, all by halogens or their atoms, had a stage for which no path to a stable product was found, and the other five were off by 0.8 eV on average (about 80%). These checks, and any counts of repeated searches, are from calculations in our DFT code, another code. The quickest 26 of 28 steps that were searched afresh in both codes had the same sort of outcome, though in one a search found only a part of the path. Their r²SCAN+rVV10 barriers and other energies differed by a mean 0.018 eV (under 2%), and by at most 0.05 eV but for two reaction energies (0.13 and 0.28 eV), whose searches probably found different products. The other 2 weren't compared. RPBE has no dispersion term, so can put a state that dispersion binds, as it does a large adsorbed molecule, far too high. The methods' agreement is therefore also counted without it."}], "members": [{"member": "to *Ge (a back bond)", "note": "Its own record lists a doubt.", "r²SCAN+rVV10": -0.48, "HSE06-D3(BJ)": -0.53, "rev-vdW-DF2": -0.48, "RPBE": -0.1, "ωB97M-V on a cluster": -0.48}, {"member": "to *GeH (a dimer bond)", "note": "Its own record lists a doubt.", "r²SCAN+rVV10": -0.46, "HSE06-D3(BJ)": -0.49, "rev-vdW-DF2": -0.45, "RPBE": -0.08}], "agreement": {"margin": 0.03, "all methods but RPBE and ωB97M-V on a cluster": {"on_each_member's_sign": {"agree": 2, "disagree": 0}, "on_each_pair's_order": {"agree": 0, "disagree": 0, "too_close_to_tell": 1}}, "all methods": {"on_each_member's_sign": {"agree": 2, "disagree": 0}, "on_each_pair's_order": {"agree": 0, "disagree": 0, "too_close_to_tell": 1}}, "HSE06-D3(BJ) against r²SCAN+rVV10": {"on_each_member's_sign": {"agree": 2, "disagree": 0}, "on_each_pair's_order": {"agree": 0, "disagree": 0, "too_close_to_tell": 1}, "mean_difference": -0.04, "mean_absolute_difference_as_percent_of_the_mean_size": 8.5, "mean_absolute_difference_in_changes_between_members_as_percent_of_their_mean_size": null}, "rev-vdW-DF2 against r²SCAN+rVV10": {"on_each_member's_sign": {"agree": 2, "disagree": 0}, "on_each_pair's_order": {"agree": 0, "disagree": 0, "too_close_to_tell": 1}, "mean_difference": 0.005, "mean_absolute_difference_as_percent_of_the_mean_size": 1.1, "mean_absolute_difference_in_changes_between_members_as_percent_of_their_mean_size": null}, "RPBE against r²SCAN+rVV10": {"on_each_member's_sign": {"agree": 2, "disagree": 0}, "on_each_pair's_order": {"agree": 0, "disagree": 0, "too_close_to_tell": 1}, "mean_difference": 0.38, "mean_absolute_difference_as_percent_of_the_mean_size": 80.9, "mean_absolute_difference_in_changes_between_members_as_percent_of_their_mean_size": null}}}, {"quantity": "the reaction energy, in eV", "methods_and_checks": [{"for": ["to *Ge (a back bond)"], "about": "Plane-wave PAW DFT on slabs in VASP 6.6.1, with no zero-point terms. A learned potential proposed the structures, r²SCAN+rVV10 converged them, and any other method is a single point on those. Where 17 saddles from the same search were set against experiments, mostly for small molecules on silicon and metals, r²SCAN+rVV10's energy from the gas was off by 0.38 eV on average (70% of their mean size), and too low in 16. Against seven measured activation energies of eliminations from silanes, halodisilanes and germanes in the gas, r²SCAN+rVV10 with zero-point terms was off by 0.18 eV on average (8%), and missed our mark on the changes between like reactions (0.28 eV off, or about 100% of their mean size). On those molecules ωB97M-V (7%) and CCSD(T) (5%) met our marks. The highest step of one atom's removal didn't predict the measured activation energies of eight whole etches of Si and SiO₂, and missed our mark. Three of those, all by halogens or their atoms, had a stage for which no path to a stable product was found, and the other five were off by 0.8 eV on average (about 80%). These checks, and any counts of repeated searches, are from calculations in our DFT code, another code. The quickest 26 of 28 steps that were searched afresh in both codes had the same sort of outcome, though in one a search found only a part of the path. Their r²SCAN+rVV10 barriers and other energies differed by a mean 0.018 eV (under 2%), and by at most 0.05 eV but for two reaction energies (0.13 and 0.28 eV), whose searches probably found different products. The other 2 weren't compared. RPBE has no dispersion term, so can put a state that dispersion binds, as it does a large adsorbed molecule, far too high. The methods' agreement is therefore also counted without it. A value “on a cluster” is a hybrid's on the slab, corrected to the named method on a cluster that is cut from it, and so isn't independent of that hybrid's."}, {"for": ["to *GeH (a dimer bond)"], "about": "Plane-wave PAW DFT on slabs in VASP 6.6.1, with no zero-point terms. A learned potential proposed the structures, r²SCAN+rVV10 converged them, and any other method is a single point on those. Where 17 saddles from the same search were set against experiments, mostly for small molecules on silicon and metals, r²SCAN+rVV10's energy from the gas was off by 0.38 eV on average (70% of their mean size), and too low in 16. Against seven measured activation energies of eliminations from silanes, halodisilanes and germanes in the gas, r²SCAN+rVV10 with zero-point terms was off by 0.18 eV on average (8%), and missed our mark on the changes between like reactions (0.28 eV off, or about 100% of their mean size). On those molecules ωB97M-V (7%) and CCSD(T) (5%) met our marks. The highest step of one atom's removal didn't predict the measured activation energies of eight whole etches of Si and SiO₂, and missed our mark. Three of those, all by halogens or their atoms, had a stage for which no path to a stable product was found, and the other five were off by 0.8 eV on average (about 80%). These checks, and any counts of repeated searches, are from calculations in our DFT code, another code. The quickest 26 of 28 steps that were searched afresh in both codes had the same sort of outcome, though in one a search found only a part of the path. Their r²SCAN+rVV10 barriers and other energies differed by a mean 0.018 eV (under 2%), and by at most 0.05 eV but for two reaction energies (0.13 and 0.28 eV), whose searches probably found different products. The other 2 weren't compared. RPBE has no dispersion term, so can put a state that dispersion binds, as it does a large adsorbed molecule, far too high. The methods' agreement is therefore also counted without it."}], "members": [{"member": "to *Ge (a back bond)", "note": "Its own record lists a doubt. It's to the lowest product found, which is at another bond or site than the path. The path's own is -0.26 eV in r²SCAN+rVV10.", "r²SCAN+rVV10": -0.55, "HSE06-D3(BJ)": -0.52, "rev-vdW-DF2": -0.52, "RPBE": 0.04}, {"member": "to *GeH (a dimer bond)", "note": "Its own record lists a doubt.", "r²SCAN+rVV10": -1.05, "HSE06-D3(BJ)": -1.06, "rev-vdW-DF2": -0.95, "RPBE": -0.28}], "agreement": {"margin": 0.03, "all methods but RPBE": {"on_each_member's_sign": {"agree": 2, "disagree": 0}, "on_each_pair's_order": {"agree": 1, "disagree": 0}}, "all methods": {"on_each_member's_sign": {"agree": 1, "disagree": 1}, "on_each_pair's_order": {"agree": 1, "disagree": 0}}, "HSE06-D3(BJ) against r²SCAN+rVV10": {"on_each_member's_sign": {"agree": 2, "disagree": 0}, "on_each_pair's_order": {"agree": 1, "disagree": 0}, "mean_difference": 0.01, "mean_absolute_difference_as_percent_of_the_mean_size": 2.5, "mean_absolute_difference_in_changes_between_members_as_percent_of_their_mean_size": 8.0}, "rev-vdW-DF2 against r²SCAN+rVV10": {"on_each_member's_sign": {"agree": 2, "disagree": 0}, "on_each_pair's_order": {"agree": 1, "disagree": 0}, "mean_difference": 0.065, "mean_absolute_difference_as_percent_of_the_mean_size": 8.1, "mean_absolute_difference_in_changes_between_members_as_percent_of_their_mean_size": 14.0}, "RPBE against r²SCAN+rVV10": {"on_each_member's_sign": {"agree": 1, "disagree": 1}, "on_each_pair's_order": {"agree": 1, "disagree": 0}, "mean_difference": 0.68, "mean_absolute_difference_as_percent_of_the_mean_size": 85.0, "mean_absolute_difference_in_changes_between_members_as_percent_of_their_mean_size": 36.0}}}]}